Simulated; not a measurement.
{"formula": "UTiI6", "space_group": "C2/m", "property": "magnetic ground state among collinear orders", "method": {"name": "r²SCAN+U+rVV10 (U = 1.4 eV on Ti)", "program": "dft", "known_error": "On oxides and halides with a U in our tests, it told rightly whether a magnet has a net moment or is an antiferromagnet in 158 of 184, missed measured ordered moments by 0.3 μB on average, and gave an order to 10 of 11 that really have none."}, "notes": ["The moments are spins alone, and a site's is that within a sphere whose radius is about 0.4 of its atom's shortest bond.", "A label such as I1 counts that element's sites, in the structure's order.", "The values with spin–orbit coupling rest on a further run, with no atom moved and the spins started along c. All the others leave it out. A small change in an actinide's spin doesn't show that the coupling matters little.", "A partly filled 5f shell has several states in r²SCAN, and a calculation can end in one that is up to 0.1 eV per atom above the lowest, with another gap and another ranking of the magnetic orders.", "The moments on uranium are the spins alone, without the orbital moment, which opposes the spin and is usually as large or larger. The real moments on uranium, and their order, may be quite different, or they may vanish.", "r²SCAN puts the filled 5f levels of uranium too high and the empty ones too low, so the real gap may be much wider than r²SCAN's, as it was by 1.5 to 2 eV in our tests of three dioxides.", "With a U, an order of the d orbitals can distort a crystal far more than it really does."], "caution": "Some of these results are doubtful; see the notes after them.", "values": {"magnetic_order": "ferromagnetic", "kind_of_order_is_decided_in_this_method": false, "net_moment_μB_per_formula_unit": 4.0, "magnetisation_T": 0.14, "site_moments_μB": {"U": 2.24, "Ti": 1.52, "I1": -0.04, "I2": -0.04}, "with_spin_orbit": {"sizes_of_spin_moments_μB": {"U": 2.1, "Ti": 1.54}, "net_spin_moment_μB_per_formula_unit": 3.92}, "without_it_on_the_same_k_points": {"sizes_of_spin_moments_μB": {"U": 2.24, "Ti": 1.52}, "net_spin_moment_μB_per_formula_unit": 4.0}, "list_of_orders": [{"order": "spins opposed in none of the Ti–U pairs at 3.56 Å and 1/3 of the U–U pairs at 7.30 Å", "energy_meV_per_magnetic_atom": -0.1}, {"order": "spins opposed in none of the Ti–U pairs at 3.56 Å and 2/3 of the U–U pairs at 7.30 Å", "energy_meV_per_magnetic_atom": -0.1}, {"order": "parallel spins", "energy_meV_per_magnetic_atom": 0}, {"order": "spins opposed in all of the Ti–U pairs at 3.56 Å and 2/3 of the U–U pairs at 7.30 Å", "energy_meV_per_magnetic_atom": 51}, {"order": "Ti opposed to U (spins opposed in all of the Ti–U pairs at 3.56 Å and none of the U–U pairs at 7.30 Å)", "energy_meV_per_magnetic_atom": 76}]}, "structure": {"cell": {"a": 7.305, "b": 12.621, "c": 7.111, "beta": 90.17}, "sites": [["U", "2a", 0, 0, 0], ["Ti", "2c", 0, 0, 0.5], ["I", "4i", 0.3248, 0, 0.2635], ["I", "8j", 0.1652, 0.162, 0.7377]], "relaxed_in": "r²SCAN+U+rVV10 (U = 1.4 eV on Ti)", "starting_structure": "a calculated one from the Alexandria database"}, "ground_state": {"method": "r²SCAN+U+rVV10", "program": "dft", "energy_above_hull_meV_per_atom": 30}, "notes_on_the_results": {"notes": ["By their coarse meshes of k-points, the list's energies can be several meV off.", "The crystal's structure is within 0.1 Å of space group P-31m.", "The crystal's relaxation began in space group P-31m with 8 atoms in the primitive cell, and didn't keep that symmetry.", "The magnetic order is undecided, since the lowest states are too close to rank with confidence. One of them has opposed spins and no net moment, and the values are for another.", "This is the lowest state found from 17 collinear starts. The list's distances and energies, per U or Ti atom, are from rougher runs with fewer k-points, on the structure relaxed from parallel spins. With the full k-points, and relaxed only where that promised a gain, the best other state lies within 0.1 meV per U or Ti atom of it. In the rougher runs, an opposed order at 0.0 meV per U or Ti atom has a gap in r²SCAN+U+rVV10 that is 0.12 eV wider than parallel spins'. The list leaves out further states, from +36 up.", "The electrons with a U may settle in several states, and this is the lowest that a search found in this cell. The orbitals with a U have less symmetry than the starting structure, and the atoms were free to follow. A run that starts from free atoms' orbitals, with high parallel spins, ends instead in another insulating state. That lies 25 meV per atom above the lowest state that a search of the orbitals finds, with both on a starting guess that a learned potential had relaxed and DFT hadn't."]}}